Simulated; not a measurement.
{"formula": "Pb2SmAl3O8", "space_group": "Pn-3m", "property": "point defect", "of": {"defect": "V on Al's site"}, "method": {"name": "HSE06 supercell at one k-point, with the atoms held where r²SCAN left them after a search in PBEsol, and corrected for its size", "program": "VASP 6.6.1, with our DFT code for the band gap and the permittivities, and pydefect 0.10.1 for the correction", "known_error": "Twelve levels of V to Ni in five semiconductors, none an oxide or halide, lay 0.2 eV too near the valence band on average and up to 0.75."}, "notes": ["Where V has a partly filled d or f shell, its levels are less sure, since its structures and spins come from semilocal functionals, and a hybrid too can misplace such a shell.", "Only the nearest neighbours are listed, so longer bonds may be left out.", "In such a compound of Pb, HSE06's gap may be too wide as well as too narrow, and the levels' depths err with it.", "The remaining notes are on the crystal's structure and ground state.", "Sm is calculated as trivalent, with its 4f electrons held in the core, so their moment and levels are left out. Its PAW file is pslibrary's, regenerated with an added f projector that was set by agreement with VASP.", "Sm's empty 4f level may really lie below the conduction band, and narrow the gap.", "The gap in r²SCAN is usually too narrow, unless a real 4f level lies inside it.", "With spin–orbit coupling a gap in r²SCAN is usually too narrow, so it needn't be nearer the real one than the gap without.", "The ground state's values with spin–orbit coupling are our DFT code's without it, plus the changes that VASP finds in r²SCAN, since our DFT code can't add it with our PAW files that hold 4f electrons in the core."], "caution": "Some of these results are doubtful; see the notes after them.", "values": {"host_band_gap_eV": 4.07, "stable_charges": [2, 1, 0], "further_charges_may_be_stable": true, "transition_levels": [{"charges": "+2/+1", "above_valence_band_eV": 1.87, "below_conduction_band_eV": 2.21}, {"charges": "+1/0", "above_valence_band_eV": 3.02, "below_conduction_band_eV": 1.05}]}, "structure": {"origin_choice": 2, "cell": {"a": 9.506}, "sites": [["Pb", "8e", 0.3832, 0.3832, 0.3832], ["Sm", "4b", 0, 0, 0], ["Al", "12f", 0.5, 0.25, 0.75], ["O", "8e", 0.1404, 0.1404, 0.1404], ["O", "24k", 0.0928, 0.0928, 0.7642]], "relaxed_in": "r²SCAN", "starting_structure": "a measured one from the Crystallography Open Database"}, "ground_state": {"method": "r²SCAN", "program": "our DFT code", "energy_above_hull_meV_per_atom": 18, "magnetic_order_without_4f_moments": "none"}, "notes_on_the_results": {"notes": ["The perfect crystal gains by a distortion that a defect or a carrier set off in another calculation, so it is probably unstable at 0 K, and these numbers are for the undistorted form.", "Charges from +2 to −2 were calculated, in a supercell of 56 atoms whose images lie 9.5 Å apart. There, at one mean-value k-point, away from Γ, VASP relaxed 26 defect structures with PBEsol, and then, with r²SCAN, the best at each charge that the defect held. A relaxation stops, often at its first step in the second functional, once it is predicted to gain under 4 meV more in the first or 8 meV in the second, and that gain is counted. One that runs out of steps may have up to 50 meV left. The size correction (after Kumagai and Oba) uses a static permittivity of 14.6.", "VASP then ran HSE06 on five of the defect's structures and on the perfect cell, with the atoms held. Those are the states that were stable in r²SCAN or might become so, with any other spin that lay lowest in PBEsol but that neither of the two could hold, and the hybrid hasn't tested any other charge. The valence-band top is the perfect cell's highest level, moved by r²SCAN's step from its k-point to the true top, and the gap of 4.1 eV is HSE06's by our DFT code. These values leave out spin–orbit coupling, which narrows the ground state's gap by 0.46 eV. The 4f electrons of Sm are held in the core, so any band edge, level or trapping that they would bring is left out.", "The study in r²SCAN has these doubts. At a charge of −2, but for the move of the conduction-band bottom to HSE06's, electrons are bound hardly more deeply than in the perfect crystal, if at all, and may lie on the host. So that charge isn't counted. The charge −1 misses being stable by 0.28 eV. But its electron is taken to move with the conduction-band bottom from r²SCAN to HSE06, which adds 0.24 eV, while those at −2 aren't, in much the same structure. So it may be stable, and its energy and levels aren't settled. Whether a charge more negative than 0 is stable isn't known, since that turns on an energy that this method can't give. The hybrid ran only on its structures, so a level beside a charge of −2 isn't settled here either.", "As the Fermi level rises through the gap, the defect's charge goes from +2 to +1, then 0. (+2/+1) lies 1.87 eV above the valence-band top and 2.21 eV below the conduction-band bottom. (+1/0) lies 3.02 eV above the valence-band top and 1.05 eV below the conduction-band bottom. No negative state was found to be stable in the gap (though −2 misses by under 0.01 eV).", "Counting from the valence-band top, the study from r²SCAN's energies, in the same gap, has (+2/+1) at 2.18 eV; (+1/0) at 3.24 eV; (0/−2) at 4.01 eV. Not all of that study's levels are settled.", "At a charge of +2, it has 4 O at 1.71 Å, where Al had 4 O at 1.74 Å. At a charge of +1, with one unpaired electron and 97% of the atoms' spin on one V, it has 4 O at 1.78 Å, where Al had 4 O at 1.74 Å. At a charge of 0, with two unpaired electrons and 97% of the atoms' spin on one V, it has 4 O at 1.86 Å, where Al had 4 O at 1.74 Å.", "At a charge of +2, HSE06 leaves a force of 0.7 eV/Å, net of any in the perfect cell, on an atom, so that state might gain up to some tenths of an eV by relaxing.", "The remaining notes are on the crystal's structure and ground state.", "The ground state's band edges weren't searched for again with spin–orbit coupling, so its gap with that may be too wide."]}, "run_times": {"this_property": ["Our DFT code, r²SCAN single point (56 atoms, 3×3×3 k-mesh): 30 s on 4 vCPUs (Intel Xeon).", "Our DFT code, HSE06 single point with band energies (56 atoms, 2×2×2 k-mesh, bands at 1 k-point): 3.1 min on 32 vCPUs (Intel Xeon).", "Our DFT code, r²SCAN single point with band energies (56 atoms, 3×3×3 k-mesh, bands at 4 k-points): 13 s on 16 vCPUs (Intel Xeon).", "Our DFT code, r²SCAN DFPT Γ-point phonons, permittivity and Born charges with their ground state (56 atoms, 3×3×3 k-mesh): 25 min on 16 vCPUs (AMD EPYC).", "pydefect, finite-size charge corrections, 29 runs: 2 to 3 s each on 4 vCPUs (AMD EPYC), summing to 73 s.", "Its runs, timed or not, include those on the perfect crystal, and the semilocal search for the defect's structures."]}}